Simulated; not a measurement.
{"property": "capture of carriers at a defect's level", "host": "Hf₀.₅Zr₀.₅O₂ in hafnia's polar orthorhombic form, with Hf and Zr in alternate (001) planes", "formula": "HfZrO4", "space_group": "Pc", "defect": "Al on a site of Hf next to Si on a site of Hf", "symbol": "Al_Hf–Si_Hf", "level": "(0/-1)", "method": "Every value is calculated by DFT, and not measured, in our plane-wave PAW DFT code. Each is under its method's name: the screened hybrid HSE06; DD-r²SCAN, which is r²SCAN with a share of 1/ε∞ = 0.205 of unscreened exact exchange; the middle-range hybrid HISS; or plain r²SCAN, whose gap is too narrow. The cell has 144 sites, on r²SCAN's lattice, with one mean-value k-point and smooth cutoffs centred on 510 eV (HSE06 and HISS) and 540 eV (DD-r²SCAN and r²SCAN). Each charge's start came from a search of many sites, shapes and spins in r²SCAN and HSE06, on an earlier build. HSE06 relaxed those starts. To find two states that a downhill path joins, one charge's structure is then given the other charge and relaxed. Each method relaxed both states at those spins, and followed each along the line through the minima, with closed shells kept unpolarised. Lower electronic states were searched for at both minima's structures, and not at the other points. The points take a looser SCF tolerance than the default, which moved a test's energy by under 0.2 meV. Where the carrier leaves its orbital on the defect, the difference of the two curves is extended as a straight line. Levels have Kumagai and Oba's correction (Phys. Rev. B 89, 195205), and count from that method's own band edges. The ions beyond the cell are added, as a second vibration that a point charge displaces, to the relaxation energies, Huang–Rhys factors, light, barriers and cross-sections. Cross-sections follow Alkauskas, Yan and Van de Walle (Phys. Rev. B 90, 075202), on each method's anharmonic curves. All take HSE06's electron–phonon coupling with the bands within 26 meV of the edge, uncorrected for the cell's charge, and a point charge's Sommerfeld factor at HSE06's harmonic mean mass. That analysis is by our own code. There is no spin–orbit coupling, dispersion term, vibrational entropy or narrowing of the gap by vibrations.", "lab_check": {"result": "This kind missed most of the marks that were set before it was compared with measurements. Only its levels passed. The figures are HSE06's, mostly for Si, Ge and GaN, and no gate oxide or silicon nitride was checked.", "levels": "Passed in HSE06 and DD-r²SCAN, and missed in the other two. 55 of 57 were found, and missed by 0.13 eV on average (10% of the gap), and by up to 0.67. DD-r²SCAN's missed by 0.13, HISS's by 0.18 and r²SCAN's by 0.28. Differences within a host missed by 0.14 eV, which is 90% of their mean size, though those over 0.2 eV had the right sign in 93% of pairs. The only three in oxides (Ga₂O₃ and ZnO) were all about 0.4 eV too shallow (34 to 71% of their depth). HSE06's gaps of GaN and AlN are 8% too narrow, and the other hybrids' 5 to 16% too wide. Oxides' gaps may be further off.", "relaxation_energies": "Missed. 20 were too large by 0.17 eV on average (53% of the measured mean), as an offset and not a factor, and the other hybrids' were larger still. In GaN about 0.07 eV of that comes from how the measured ones are defined. Changes within a host were good to 28%, and those over 0.1 eV had the right sign in 96% of pairs. Ten phonon energies were 37% too low, largely as they leave out the ions beyond the cell.", "light": "Missed. All 16 energies were too low, by 0.45 eV on average (17%; DD-r²SCAN's missed by 12% and HISS's by 11%) and by up to 1.3 in ZnO, though changes over 0.2 eV within a host all had the right sign. Ten widths in GaN were within 11% on average, but their order was unreliable.", "cross_sections": "Missed badly. 30 of 44 got a value. The 16 that release under three times their relaxation energy were off by a median factor of 10, and by up to 10⁵. The other 14 were off by a median factor of about 6,000, and by up to 10¹⁰ or more, nearly all too low, as were all 7 at attractive centres.", "barriers": "Missed. The cross-sections' own had a value for only 11, which missed by 0.02 eV on average, or as much as their size. Of the 16 classical barriers on the curves, 8 were under 0.1 eV, and the rest were 0.12 to 2.3 eV. So a high barrier or a small cross-section here doesn't show that the real capture is slow."}, "known_error": "A random sample, of 69 levels of 25 defects, was repeated in HSE06 in a cell about twice as large, at one k-point. In gaps over 2 eV the levels moved by 0.3% of the gap on average, the relaxation energies by 1.5% of their mean and the barriers by 5% of theirs. In narrower gaps those were 1.3%, 7% and 27%, the last mostly in a few cases. Cross-sections typically moved under twofold, but at worst by over 10⁵ (in Ge). By the later, fuller set of those repeats, about one in nine distances between the minima, and one in seven Huang–Rhys factors, moved by 10% or more. Searching 26 crossings in all coordinates changed their barriers by about 20% of their mean, and lowered 5 by over 0.1 eV. In a small cell, VASP's HSE06 repeated 172 sums of the two relaxation energies to 0.3% of their mean in the wider gaps, and to 0.5% in the narrower. In one more it ended in another electronic state, and was 55% higher. A barrier that rests on an extended curve is rough. Searching 61 defects again, with three times the random moves, found a lower state at 7 of their 183 stable charges (4%).", "definitions": "Q is the mass-weighted distance along the straight line from the higher charge's minimum (x = 0) to the lower's (x = 1). A charge's relaxation energy is its energy at the other's structure above its own minimum. Its phonon energy is from the cell's curvature along Q about that minimum, and its Huang–Rhys factor counts the phonons in its relaxation. A barrier on the curves is the least classical energy at which the two states meet, with the carrier at its band's edge. Tunnelling or a crossing off the line can make a real activation energy far lower, and a repulsive centre's field adds to it. Marcus's is (released − λ)²/4λ, for the mean relaxation energy λ, where the two are within twofold. A capture is inverted if it releases more than the final charge's relaxation energy. Light's energies are vertical ones, between the level and that band's edge. They're given where they lie in the gap and both charges keep the carrier on the defect, and don't show that it glows. A width is at half height, for a Gaussian. It takes one vibration along the line for all those in the cell, and so is narrower than they would give wherever soft and stiff ones both take part. A cross-section is for direct capture by many phonons alone, into one final structure, and is the coefficient over √(3kT/m), with the density-of-states mass. It leaves out capture through excited or hydrogen-like states, other vibrations, Auger capture and light, so a real one can be far larger. The carrier is taken to be in its band, though many oxides trap holes by themselves. A host's atom between the sites, with an empty site beside it, has sometimes just swung aside by about 1 Å, with its bonds whole. A small v is a vacancy.", "notes_with_values_in_HSE06_unless_they_name_another_method": ["In this host HSE06 traps a hole with no defect, about 0.35 eV from its band's edge. So a defect binds one only by as much as its level is deeper than that.", "Some of these results are doubtful; see the notes after them."], "band_gap_eV": {"HSE06": 5.62, "DD-r²SCAN": 6.33, "HISS": 6.49, "r²SCAN": 4.47}, "level_above_valence_band_eV": {"HSE06": 0.52, "DD-r²SCAN": 0.91, "HISS": 1.01, "r²SCAN": -0.02}, "distance_between_the_minima_u½Å": {"HSE06": 3.21, "DD-r²SCAN": 3.41, "HISS": 3.59, "r²SCAN": 2.01}, "longest_move_of_an_atom_Å": {"HSE06": 0.15, "DD-r²SCAN": 0.17, "HISS": 0.18, "r²SCAN": 0.09}, "part_of_each_relaxation_energy_from_ions_beyond_the_cell_eV": 0.29, "states": [{"charge": 0, "net_spin_μB": 1, "structure_in_HSE06": "One Al lies 0.35 Å from a 7-fold site of Hf, with 6 O at 1.88 to 2.05 Å. One Si lies 0.88 Å from a 7-fold site of Hf, with 4 O at 1.63 to 1.68 Å. Those two atoms are 3.15 Å apart.", "relaxation_is_a_rough_one_from_an_extended_curve_in": "HSE06, DD-r²SCAN, HISS and r²SCAN", "relaxation_energy_eV": {"HSE06": 1.05, "DD-r²SCAN": 1.19, "HISS": 1.32, "r²SCAN": 0.58}, "phonon_energy_meV": {"HSE06": 25, "DD-r²SCAN": 26, "HISS": 26, "r²SCAN": 19}, "Huang_Rhys_factor": {"HSE06": 34.0, "DD-r²SCAN": 39.0, "HISS": 43.0, "r²SCAN": 18.0}}, {"charge": -1, "net_spin_μB": 0, "structure_in_HSE06": "One Al lies 0.34 Å from a 7-fold site of Hf, with 6 O at 1.88 to 2.01 Å. One Si lies 0.88 Å from a 7-fold site of Hf, with 4 O at 1.63 to 1.68 Å. Those two atoms are 3.16 Å apart.", "relaxation_energy_eV": {"HSE06": 1.26, "DD-r²SCAN": 1.34, "HISS": 1.46, "r²SCAN": 0.71}, "phonon_energy_meV": {"HSE06": 29, "DD-r²SCAN": 29, "HISS": 29, "r²SCAN": 30}, "Huang_Rhys_factor": {"HSE06": 37.0, "DD-r²SCAN": 40.0, "HISS": 44.0, "r²SCAN": 18.0}}], "electron_capture": {"reaction": "Al_Hf–Si_Hf(0) + e⁻ → Al_Hf–Si_Hf(-1)", "centre": "neutral", "energy_released_eV": {"HSE06": 5.09, "DD-r²SCAN": 5.42, "HISS": 5.49, "r²SCAN": 4.49}, "barrier_rests_on_an_extended_curve_in": "r²SCAN", "barrier_on_the_curves_eV": {"HSE06": "over 2.5", "DD-r²SCAN": "over 2.5", "HISS": "over 2.5", "r²SCAN": "over 2.5"}, "Marcus's_barrier_eV": {"HSE06": "over 2.5", "DD-r²SCAN": "over 2.5", "HISS": "over 2.5", "r²SCAN": "over 2.5"}, "emitted_light_eV": {"HSE06": 3.83, "DD-r²SCAN": 4.08, "HISS": 4.03, "r²SCAN": 3.78}, "its_width_at_0_K_eV": {"HSE06": 0.54, "DD-r²SCAN": 0.54, "HISS": 0.55, "r²SCAN": 0.49}, "doubts_on_the_cross_section": "In HSE06 the capture releases over three times its relaxation energy, where one vibration gives far too little, and other routes usually take over.", "direct_multiphonon_cross_section_at_300_K_cm²": {"HSE06": "under 1e-24", "DD-r²SCAN": "under 1e-24", "HISS": "under 1e-24", "r²SCAN": "under 1e-24"}, "in_HSE06": {"coupling_eV_per_u½Å": 0.012, "coupling_taken_at": "Al_Hf–Si_Hf(0)", "Sommerfeld_factor_at_300_K": 1.0}}, "hole_capture": {"reaction": "Al_Hf–Si_Hf(-1) + h⁺ → Al_Hf–Si_Hf(0)", "centre": "attractive", "energy_released_eV": {"HSE06": 0.52, "DD-r²SCAN": 0.91, "HISS": 1.01, "r²SCAN": -0.02}, "barrier_rests_on_an_extended_curve_in": "HSE06, DD-r²SCAN, HISS and r²SCAN", "barrier_on_the_curves_eV": {"HSE06": 0.07, "DD-r²SCAN": 0.02, "HISS": 0.02}, "Marcus's_barrier_eV": {"HSE06": 0.09, "DD-r²SCAN": 0.02, "HISS": 0.03, "r²SCAN": 0.17}, "absorbed_light_that_frees_the_carrier_eV": {"HSE06": 1.79, "DD-r²SCAN": 2.25, "HISS": 2.47, "r²SCAN": 0.69}, "doubts_on_the_cross_section": "A value over 1.7e-14 cm² passes what s-wave scattering allows at 300 K, so it only shows that the capture is very fast.", "direct_multiphonon_cross_section_at_300_K_cm²": {"HSE06": 1.8e-14, "DD-r²SCAN": 1.4e-13, "HISS": 1.3e-13, "r²SCAN": 2e-16}, "its_range_among_the_hybrids_in_decades": 0.9, "in_HSE06": {"coupling_eV_per_u½Å": 0.029, "coupling_taken_at": "Al_Hf–Si_Hf(0)", "Sommerfeld_factor_at_300_K": 9.0, "coefficient_at_300_K_cm³_per_s": 1.3e-07, "cross_section_cm²": {"150 K": 1.5e-14, "450 K": 1.8e-14}, "its_activation_energy_near_300_K_eV": 0.01}}, "agreement_between_methods": {"the_level_lies": {"in the gap's lower half": "HSE06, DD-r²SCAN and HISS", "outside the gap": "r²SCAN"}, "the_lower_barrier_on_the_curves_is": {"the hole's": "HSE06, DD-r²SCAN, HISS and r²SCAN"}, "the_electron's_capture_is": {"inverted": "HSE06, DD-r²SCAN, HISS and r²SCAN"}, "the_hole's_capture_is": {"not inverted": "HSE06, DD-r²SCAN, HISS and r²SCAN"}, "range_of_λ_among_the_hybrids_as_percent_of_its_mean": 18}, "atoms_in_HSE06": {"orbital_that_takes_the_carrier": "By Löwdin's projections at x = 0.5 and one k-point, which can make like atoms differ, it has 53% on O12 (mostly p), 15% on O10 (mostly p) and 9% on O13 (mostly p), and 21% on the half of the atoms that is furthest from the defect.", "bonds_and_near_distances_that_change_most_Å_from_0_to_-1": ["O12–Zr1 2.289 → 2.145", "Hf2–O10 2.291 → 2.157", "Hf1–O11 2.164 → 2.285", "Hf1–O12 2.144 → 2.031", "O12–Hf3 2.287 → 2.174", "O14–Zr1 2.226 → 2.324"], "columns": "atom | place at x = 0, in Å from the defect's middle | move to x = 1, in Å | moments at x = 0 and 1, in μB | Bader charges likewise", "nearest_atoms": ["Al1 | 1.21 -0.99 0.20 | 0.00 -0.01 -0.02 | 0.00 0.00 | 2.59 2.59", "Si1 | -1.21 0.99 -0.20 | 0.00 0.00 0.00 | 0.00 0.00 | 3.28 3.28", "O1 | -2.47 0.11 -0.76 | 0.00 0.00 0.00 | 0.00 0.00 | -1.56 -1.57", "O2 | 0.14 0.23 -0.77 | 0.00 0.01 0.00 | 0.00 0.00 | -1.63 -1.63", "O3 | -1.15 0.74 1.44 | 0.00 0.00 0.00 | 0.00 0.00 | -1.55 -1.55", "O4 | -0.94 2.40 -1.07 | 0.00 0.00 0.00 | 0.00 0.00 | -1.55 -1.55", "O5 | 1.49 0.06 1.75 | 0.00 -0.01 -0.01 | 0.00 0.00 | -1.46 -1.46", "O6 | 2.24 -2.26 1.28 | 0.00 -0.03 -0.02 | 0.00 0.00 | -1.45 -1.45", "O7 | 2.69 -0.01 -0.68 | 0.00 0.02 -0.01 | 0.00 0.00 | -1.44 -1.44", "O8 | -0.28 -1.98 1.09 | -0.02 0.01 0.01 | 0.00 0.00 | -1.46 -1.46", "O9 | 1.93 -2.31 -1.19 | -0.07 0.04 0.00 | 0.02 0.00 | -1.45 -1.47", "Hf1 | 3.60 -3.22 0.04 | -0.05 -0.14 -0.03 | 0.00 0.00 | 2.77 2.77", "Hf2 | -1.68 -3.34 0.01 | -0.01 -0.01 -0.02 | 0.01 0.00 | 2.77 2.77", "O10 | 0.15 -4.46 -0.78 | -0.15 0.02 0.01 | 0.14 0.00 | -1.30 -1.38", "O11 | 4.86 -1.98 1.29 | 0.00 -0.02 0.00 | 0.00 0.00 | -1.39 -1.39", "O12 | 2.62 -4.94 -0.78 | 0.02 -0.05 -0.01 | 0.69 0.00 | -0.92 -1.38", "Hf3 | 0.86 -6.15 0.04 | 0.05 0.09 -0.04 | 0.00 0.00 | 2.76 2.77", "O13 | 5.20 -4.39 -0.77 | 0.08 0.00 0.00 | 0.06 0.00 | -1.36 -1.39", "O14 | 4.83 -7.04 -3.89 | 0.01 0.00 0.01 | 0.00 0.00 | -1.39 -1.39", "Zr1 | 3.24 -6.09 -2.66 | -0.02 0.05 0.10 | 0.00 0.00 | 2.73 2.73"]}, "curves_in_HSE06": {"columns": "x | Q in u½Å | the cell's energy in eV above its own minimum, of Al_Hf–Si_Hf(0) | of Al_Hf–Si_Hf(-1). Brackets mark a point that the curve leaves out, as one charge's electrons are changing their state there or before it, and a dash one that wasn't obtained.", "points": ["-1.76 | -5.66 | 2.605 | 6.914", "-1.30 | -4.18 | 1.404 | 4.880", "-0.86 | -2.77 | 0.606 | 3.246", "-0.44 | -1.40 | 0.151 | 1.963", "0.00 | 0.00 | 0.000 | 0.975", "0.25 | 0.80 | 0.047 | 0.556", "0.50 | 1.60 | 0.181 | 0.251", "0.75 | 2.41 | (0.372) | 0.064", "1.00 | 3.21 | (0.491) | 0.000", "1.37 | 4.40 | (0.606) | 0.148", "1.75 | 5.60 | (1.032) | 0.611", "2.12 | 6.79 | (1.797) | 1.414", "2.49 | 8.00 | (2.960) | 2.617"]}, "host_crystal": {"primitive_cell_Å": ["0.0000 5.0511 0.0000", "-0.0077 0.0000 5.0781", "5.2654 0.0000 -0.0080"], "supercell_matrix": [[-2, 1, -1], [1, -2, -1], [-1, -2, 1]], "nearest_image_Å": 12.5, "means_over_directions_in_r²SCAN": {"optical_permittivity": 4.88, "static_permittivity": 23.6, "mean_longitudinal_optical_phonon_meV": 83}, "masses_of_one_band_and_valley_in_HSE06": {"electron": {"density_of_states": 1.8, "harmonic_mean": 1.8}, "hole": {"density_of_states": 2.5, "harmonic_mean": 1.7}}}, "notes_on_the_results": {"notes_with_values_in_HSE06_unless_they_name_another_method": ["This Al_Hf–Si_Hf(0) lies 0.47 eV above the lowest that was found at that charge, and so is metastable. The level between the two charges' lowest states is at 0.99 eV from the valence band's edge.", "The search for starts, in HSE06 or r²SCAN, met a state well under its own lowest Al_Hf–Si_Hf(0), at this charge or another, in which the host had rearranged further or another defect had formed. That state wasn't taken as a start.", "In r²SCAN the level lies outside the gap, so one of the two charges would give up its carrier to a band.", "With no defect, this host traps two holes in HSE06 as an O–O bond, and this level is little deeper than that, if at all. "]}, "run_times": ["HSE06 relaxation and search for lower electronic states in our DFT code, 4 runs (144 atoms): 27 to 46 s each on one H100.", "HSE06 in our DFT code: both charges' relaxations, the points of both curves, and the searches for lower electronic states (144 atoms): 241 s on one H100.", "HSE06 relaxation of the perfect supercell, and band edges in the primitive cell, in our DFT code (144 atoms): 24 s on one H200.", "HSE06 electron–phonon couplings with the band edges in our DFT code (144 atoms): 116 s on one H100.", "DD-r²SCAN in our DFT code: both charges' relaxations, the points of both curves, and the searches for lower electronic states (144 atoms): 307 s on one H100.", "DD-r²SCAN relaxation of the perfect supercell, and band edges in the primitive cell, in our DFT code (144 atoms): 24 s on one H200.", "HISS in our DFT code: both charges' relaxations, the points of both curves, and the searches for lower electronic states (144 atoms): 365 s on one H100.", "HISS relaxation of the perfect supercell, and band edges in the primitive cell, in our DFT code (144 atoms): 34 s on one H200.", "r²SCAN in our DFT code: both charges' relaxations, the points of both curves, and the searches for lower electronic states (144 atoms): 1,082 s on 32 vCPUs (AMD EPYC 9755).", "r²SCAN relaxation of the perfect supercell, and band edges in the primitive cell, in our DFT code (144 atoms): 17 s on 32 vCPUs (AMD EPYC)."]}